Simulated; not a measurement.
{"formula": "Mg4CoO5", "space_group": "P-1", "property": "orbital make-up of the electronic states", "method": {"name": "r²SCAN+U (U = 2.3 eV on Co), with Löwdin's projections of the states", "program": "our DFT code", "known_error": "In our tests on eleven compounds of Cr to Ni, VASP's U, which acts on other orbitals than our DFT code's, gave the d states 1 to 9 points more of the valence edge, in one made the lowest empty state another band's, and moved the d states' centre up by up to 0.4 eV and the anion's p down by up to 0.6 in the five where those were compared, while another choice of orbitals often changes a share by 10 to 60% of itself."}, "notes": ["Our DFT code projects the states on free atoms' orbitals, made orthogonal by Löwdin's method, and our own script averages over energy, so counts and shares are approximate.", "A shell's centre is the mean energy of the middle 80% of its filled states, over all its element's atoms, and its marks are the means around their 10% and 90% points. Its count includes its share of the bonds, so a formally empty shell has one too.", "What a shell has below the lowest energy that is counted, as in the 2s bands of N, O and F, is left out, so its count can be short.", "Energies are from the valence-band top, and states are counted down to −12 eV. A shell may have gaps between its marks, so its centre is a mean and needn't be a level. Weight in a distant band can pull a mark far out, and the centre too.", "The U lowers the filled states of the shell that it acts on and raises the empty ones, so these figures depend on its size.", "The shares of the highest filled and the lowest empty state are means over any states that are degenerate with them. Those within 0.3 eV can differ, since a flatter band nearby can outweigh that state.", "The rest of the states lies in shells that aren't named, such as most elements' outer s, or in no orbital, as between the atoms. Most metals' empty p shells aren't projected on, so their neighbours' counts and shares take in part of that weight.", "The remaining notes are on the crystal's structure and ground state.", "In our tests on oxides, the gap in r²SCAN with a U missed measured ones by 0.5 eV on average, and was about as often too wide as too narrow.", "r²SCAN+U can choose the wrong magnetic order, or give one to a crystal that really has none."], "caution": "The crystal's structure or ground state is in some doubt; see the notes after the results.", "values": {"filled_shells": {"Co 3d": {"electrons_per_atom": 7.2, "centre_eV": -2.44, "lower_mark_eV": -5.1, "upper_mark_eV": -0.1}, "O 2p": {"electrons_per_atom": 5.5, "centre_eV": -2.79, "lower_mark_eV": -4.9, "upper_mark_eV": -1.0}}, "shares_within_0.3_eV_of_the_valence_band_top_percent": {"Co 3d": 56, "O 2p": 42, "the rest": 2}, "shares_within_0.3_eV_of_the_conduction_band_bottom_percent": {"Co 3d": 94, "O 2p": 5, "the rest": 2}, "shares_of_the_highest_filled_state_percent": {"Co 3d": 67, "O 2p": 31, "the rest": 1}, "shares_of_the_lowest_empty_state_percent": {"Co 3d": 93, "O 2p": 4, "the rest": 2}}, "structure": {"cell": {"a": 5.16, "b": 5.165, "c": 7.892, "alpha": 109.11, "beta": 102.65, "gamma": 99.5}, "sites": [["Mg", "1a", 0, 0, 0], ["Mg", "1f", 0.5, 0, 0.5], ["Mg", "2i", 0.1019, 0.2017, 0.6999], ["Mg", "2i", 0.2, 0.4002, 0.4], ["Mg", "2i", 0.3011, 0.6039, 0.1001], ["Co", "2i", 0.4, 0.7997, 0.8], ["O", "2i", 0.0457, 0.5986, 0.8507], ["O", "2i", 0.147, 0.799, 0.5468], ["O", "2i", 0.2454, 0.9982, 0.2502], ["O", "2i", 0.3474, 0.205, 0.9489], ["O", "2i", 0.4505, 0.3942, 0.6477]], "relaxed_in": "r²SCAN+U (U = 2.3 eV on Co)", "starting_structure": "a calculated one from the Open Quantum Materials Database"}, "ground_state": {"method": "r²SCAN+U", "program": "our DFT code", "energy_above_hull_meV_per_atom": 2, "magnetic_order": "antiferromagnetic"}, "notes_on_the_results": {"notes": ["The remaining notes are on the crystal's structure and ground state.", "The electrons with a U may settle in several states, and this is the lowest that a search found in this cell."]}, "run_times": {"this_property": ["Our DFT code, r²SCAN+U single point with density of states (40 atoms, 60 k-points, 576-point k-mesh for the density of states, spin-polarised): 3.5 min on 16 vCPUs (AMD EPYC)."]}}